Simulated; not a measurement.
{"formula": "In4GeSb2Te", "space_group": "I-42m", "property": "Seebeck coefficient against doping and temperature", "of": {"carriers": "holes"}, "method": {"name": "Boltzmann equation at a constant relaxation time, on HSE06's bands with spin–orbit coupling, as our own script fitted them to its levels and r²SCAN's", "program": "The DFT code and BoltzTraP2 26.3.1", "known_error": "In our tests on five undoped semimetals at 300 K, it had the wrong sign in two, and missed the measured coefficients by 8 to 79 μV/K, while it gave another, Fe₂VAl, a false gap of about 1 eV. In later tests with the DFT code on ScAs and WSi₂, whose bands overlap by over 1 eV, it had the right signs, and missed their small coefficients by up to 7 μV/K. In our tests on 16 doped crystals with gaps under 1 eV in r²SCAN, it missed 66 measured coefficients by 20 μV/K in the median, and nine in ten by under 70."}, "notes": ["BoltzTraP2 interpolated the bands from 121 k-points that symmetry leaves distinct, and misses further points near the edges by about 7 meV.", "The undoped values hang on the gap, and the coefficient above all on the assumption that electrons and holes have the same relaxation time. At 300 K they hold only for a perfect crystal, since a real one's defects can outnumber so few carriers.", "Each mass is that of one parabolic band with as many holes and the same conductivity or Seebeck coefficient. Those are of the holes alone, and count the undoped crystal's own among them.", "The values without an axis are for grains of all orientations side by side.", "While one sign of carrier conducts, the coefficient depends on how the relaxation time changes with energy, and not on its length. The second set of values has scattering in proportion to the density of states, which in doped crystals missed measurements by more, nearly always falling short, and sometimes had the wrong sign.", "Doping only moves the Fermi level in the static crystal's bands, which is crude at 10²¹ per cm³. Phonon drag and polarons are left out, and whether the crystal can be so doped or so heated isn't calculated.", "The remaining notes are on the crystal's structure and ground state.", "Without spin–orbit coupling, a narrow gap in r²SCAN+rVV10 of a compound of Sb, Te, Hg or Tl can be too wide as well as too narrow.", "With spin–orbit coupling a gap in r²SCAN+rVV10 is usually too narrow, so it needn't be nearer the real one than the gap without."], "caution": "Some of these results are doubtful; see the notes after them.", "values": {"net_doping_per_cm3": [1e+18, 1e+19, 1e+20, 1e+21], "seebeck_coefficient_microvolt_per_K": {"300 K": [377, 208, 80, 27], "600 K": [130, 305, 146, 56], "900 K": [-75, 274, 198, 82]}, "seebeck_coefficient_with_scattering_by_density_of_states_microvolt_per_K": {"300 K": [193, 98, 42, 1], "600 K": [-244, -63, 77, 8], "900 K": [-127, -208, 44, 18]}, "seebeck_coefficient_by_axis_microvolt_per_K": {"a": {"300 K": [373, 208, 80, 27], "600 K": [123, 305, 146, 54], "900 K": [-78, 271, 197, 78]}, "c": {"300 K": [385, 208, 80, 28], "600 K": [144, 306, 146, 59], "900 K": [-67, 280, 199, 88]}}, "conductivity_over_relaxation_time_1e18_per_ohm_m_s": {"300 K": [0.085, 0.76, 6.7, 50], "600 K": [0.14, 0.7, 6.4, 49], "900 K": [0.59, 0.76, 6.1, 48]}, "conductivity_over_relaxation_time_by_axis_1e18_per_ohm_m_s": {"a": {"300 K": [0.086, 0.76, 6.8, 50], "600 K": [0.14, 0.7, 6.5, 49], "900 K": [0.61, 0.77, 6.1, 47]}, "c": {"300 K": [0.082, 0.77, 6.7, 49], "600 K": [0.13, 0.7, 6.4, 49], "900 K": [0.56, 0.75, 6.0, 49]}}, "undoped_seebeck_coefficient_microvolt_per_K": {"300 K": -317, "600 K": -165, "900 K": -121}, "undoped_seebeck_coefficient_with_scattering_by_density_of_states_microvolt_per_K": {"300 K": -347, "600 K": -158, "900 K": -105}, "undoped_seebeck_coefficient_by_axis_microvolt_per_K": {"a": {"300 K": -320, "600 K": -166, "900 K": -123}, "c": {"300 K": -312, "600 K": -161, "900 K": -116}}, "undoped_conductivity_over_relaxation_time_1e18_per_ohm_m_s": {"300 K": 0.0098, "600 K": 0.22, "900 K": 0.71}, "undoped_conductivity_over_relaxation_time_by_axis_1e18_per_ohm_m_s": {"a": {"300 K": 0.01, "600 K": 0.22, "900 K": 0.74}, "c": {"300 K": 0.009, "600 K": 0.2, "900 K": 0.67}}, "undoped_carriers_of_each_sign_per_cm3": {"300 K": 8700000000000000.0, "600 K": 2.7e+17, "900 K": 1.2e+18}, "fermi_level_below_the_valence_band_top_eV": {"300 K": [-0.03, 0.03, 0.16, 0.49], "600 K": [-0.15, -0.03, 0.14, 0.48], "900 K": [-0.24, -0.11, 0.1, 0.46]}, "conductivity_mass_in_electron_masses": {"300 K": [0.33, 0.37, 0.42, 0.57], "600 K": [0.4, 0.41, 0.44, 0.57], "900 K": [0.44, 0.44, 0.46, 0.59]}, "seebeck_mass_in_electron_masses": {"300 K": [0.41, 0.48, 0.6, 0.91], "600 K": [0.55, 0.57, 0.63, 0.94], "900 K": [0.63, 0.64, 0.68, 0.95]}, "highest_power_factor_over_relaxation_time_1e10_W_per_m_K2_s": {"300 K": 4.5, "600 K": 15, "900 K": 32}, "doping_at_that_power_factor_per_cm3": {"300 K": 6e+19, "600 K": 1e+21, "900 K": 1e+21}, "seebeck_coefficient_at_that_power_factor_microvolt_per_K": {"300 K": 108, "600 K": 56, "900 K": 82}, "with_a_coefficient_of_at_least_100_microvolt_per_K": {"highest_power_factor_over_relaxation_time_1e10_W_per_m_K2_s": {"600 K": 14, "900 K": 31}, "doping_at_that_power_factor_per_cm3": {"600 K": 2e+20, "900 K": 6e+20}, "seebeck_coefficient_at_that_power_factor_microvolt_per_K": {"600 K": 102, "900 K": 101}}, "gap_of_these_bands_eV": 0.22}, "structure": {"cell": {"a": 6.442, "c": 12.903}, "sites": [["In", "8i", 0.2283, 0.2283, 0.1225], ["Ge", "2a", 0, 0, 0], ["Sb", "4d", 0, 0.5, 0.25], ["Te", "2b", 0, 0, 0.5]], "relaxed_in": "r²SCAN+rVV10", "starting_structure": "a calculated one from the Materials Project"}, "ground_state": {"method": "r²SCAN+rVV10", "program": "dft", "energy_above_hull_meV_per_atom": 6, "magnetic_order": "none"}, "notes_on_the_results": {"notes": ["The bands are r²SCAN's, corrected by a fit to HSE06's own levels at 59 k-points. Near the edges the fit misses a point that is left out of it by about 21 meV, on average.", "The bands have a gap of 0.22 eV, against a gap of 0.02 eV in r²SCAN with spin–orbit coupling.", "Within 0.3 eV of their top, the valence bands have maxima at Γ (one valley) and at Γ (one valley, 0.05 eV lower).", "The undoped crystal's own electrons and holes change the coefficient by 10 μV/K or more up to 10¹⁸ per cm³ at 600 K and up to 10¹⁹ at 900 K, and the second set's often at heavier doping and lower temperature too. Those values, of which some even have their sign reversed, hang on the gap, and on giving electrons and holes the same relaxation time.", "The highest power factor is sought among the dopings of 10¹⁷ to 10²¹ per cm³ that give the coefficient the carriers' own sign, and leave the Fermi level within 0.5 eV of the gap. At 600 and 900 K it is still rising at one of those limits. At 600 and 900 K its coefficient is under 100 μV/K in size, so the carriers' own conduction of heat would leave a poor thermoelectric."]}, "run_times": {"this_property": ["r²SCAN single point, 2 runs (8 atoms): 9 s (32 k-points) and 13 s (147 k-points) on 4 vCPUs (AMD EPYC).", "r²SCAN single point with band energies, 4 runs (8 atoms, 5×5×5 k-mesh): from 13 s (bands at 10 k-points) to 23 s (bands at 61 k-points) on 4 vCPUs (AMD EPYC), summing to 64 s.", "r²SCAN+SOC single point with band energies, 5 runs (8 atoms, 75 k-points): from 13 s (bands at 8 k-points) to 37 s (bands at 72 k-points) on 16 vCPUs (AMD EPYC), summing to 2.1 min.", "r²SCAN+SOC single point with band energies, 2 runs (8 atoms, 75 k-points): 29 s (bands at 5 k-points) and 29 s (bands at 4 k-points) on 4 vCPUs (AMD EPYC).", "Gaussian-process model of a hybrid's correction to the bands, 5 runs: 1 to 2 s each on 4 vCPUs (AMD EPYC), summing to 6 s.", "HSE06+SOC single point with band energies, 4 runs (8 atoms, 16 k-points, light settings): from 3.4 min (bands at 12 k-points) to 4.7 min (bands at 18 k-points) on 16 vCPUs (AMD EPYC), summing to 16 min.", "BoltzTraP2, band interpolation and Boltzmann transport (8 atoms, 8 bands, 121 irreducible k-points): 6 s on 4 vCPUs (AMD EPYC).", "BoltzTraP2, band interpolation and search for valleys (8 atoms, 8 bands, 121 irreducible k-points): 7 s on 4 vCPUs (AMD EPYC).", "Together these used 5.0 vCPU-hours."]}}